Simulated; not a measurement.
{"formula": "Ba3Al2ZrO8", "space_group": "P-3m1", "property": "spin–orbit splittings at the band edges", "method": {"name": "r²SCAN with spin–orbit coupling", "program": "dft", "known_error": "In our tests on 11 semiconductors with no atom heavier than tellurium, r²SCAN's split-off energies were typically 5% under the measured ones (in Carrier and Wei, arXiv:cond-mat/0403409), while its gaps are usually too narrow, and its spin splittings have had only one test against measurement (Sakano et al., arXiv:1205.3005)."}, "notes": ["The bands, and so the gap, were made self-consistent with spin–orbit coupling, with no atom moved.", "The crystal has an inversion, which with time reversal keeps every level twofold, so no band's spins are split.", "The remaining notes are on the crystal's structure and ground state.", "The gap in r²SCAN is typically 20 to 30% too narrow, by our tests."], "values": {"r²SCAN_gap_without_the_coupling_eV": 4.24, "r²SCAN_gap_with_the_coupling_eV": 4.22, "valence_top_at": "K", "conduction_bottom_at": "Γ", "valence_spin_splitting_meV": 0, "valence_spin_splitting_coefficient_α_eV_Å": 0, "conduction_split_off_energy_eV": 0.071, "conduction_spin_splitting_meV": 0, "conduction_spin_splitting_coefficient_α_eV_Å": 0}, "structure": {"cell": {"a": 5.765, "c": 7.414}, "sites": [["Ba", "1a", 0, 0, 0], ["Ba", "2d", "1/3", "2/3", 0.3208], ["Al", "2d", "1/3", "2/3", 0.7669], ["Zr", "1b", 0, 0, 0.5], ["O", "2d", "1/3", "2/3", 0.9965], ["O", "6i", 0.1694, 0.8306, 0.6688]], "relaxed_in": "r²SCAN", "starting_structure": "a calculated one from the Alexandria database"}, "ground_state": {"method": "r²SCAN", "program": "dft", "energy_above_hull_meV_per_atom": 48, "magnetic_order": "none"}, "notes_on_the_results": {"notes": ["Without the coupling, the conduction edge at Γ has three levels within 21 meV. With it, the second pair of levels there lies 18 meV higher than the first, and the third 82 meV higher. That fits one threefold level which the crystal field has split, with a split-off energy of 71 meV, though the levels' orbitals weren't examined.", "Without the coupling, the valence edge isn't a threefold level that lies clear of the other bands, so it gets no split-off energy."]}, "run_times": {"this_property": ["r²SCAN+SOC single point with band energies (14 atoms, 48 k-points, with a search for the band edges over many further k-points): 11 s on 16 vCPUs (AMD EPYC)."]}}